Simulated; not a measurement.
{"formula": "Ag2SiTe3", "space_group": "Cc", "property": "surface energy and band edges", "of": {"face": "(1 1 -1)", "terminations": ["Ag, with Ag at 0.17 Å and Te at 0.38 Å beneath it as cut", "Te, with Te at 0.19 Å and Si at 0.46 Å beneath it as cut"]}, "method": {"name": "r²SCAN+rVV10 on a slab, with HSE06 for the band edges that are marked so", "program": "dft", "known_error": "In our tests on ten faces, ionisation energies were on average 0.4 eV off in HSE06 and 0.8 in r²SCAN, and up to 1.1 and 1.7 too low (MgO), and seven faces' affinities 0.3 and 0.4 eV off on average, and up to 0.9 and 1.2; the surface energy is untested."}, "notes": ["The cut breaks 7.6 Ag–Te (2.76 to 2.77 Å) and 1.5 Si–Te (2.60 Å) bonds per nm², for the two new faces together.", "The slab's two sides differ, so its energy and stress are their means, and any pair of numbers is in the order of the terminations.", "The slab is bare and stoichiometric. A learned potential (PET-OMat) chose its cut and starting positions, from which r²SCAN+rVV10 relaxed it, with its middle held. A reconstruction may have been missed.", "The remaining notes are on the crystal's structure and ground state.", "r²SCAN+rVV10 puts Cu's and Ag's filled d levels too high, so such a compound's gap is typically 0.6 to 1.1 eV too narrow, and can close.", "With spin–orbit coupling a gap in r²SCAN+rVV10 is usually too narrow, so it needn't be nearer the real one than the gap without."], "caution": "Some of these results are doubtful; see the notes after them.", "values": {"mean_surface_energy_J_per_m2": 0.39, "ionisation_energy_eV": [5.21, 4.95], "electron_affinity_eV": [4.5, 4.24], "ionisation_energy_hse06_eV": [5.44, 5.17], "electron_affinity_hse06_eV": [4.32, 4.06], "mean_tensile_surface_stress_averaged_over_directions_N_per_m": 0.0, "outer_atoms_move_out_from_slab_middle_A": [{"Ag": -1.42}, {"Te": -0.07}]}, "structure": {"cell": {"a": 7.431, "b": 13.48, "c": 7.399, "beta": 105.87}, "sites": [["Ag", "4a", 0, 0.0958, 0], ["Ag", "4a", 0.0325, 0.2654, 0.5385], ["Si", "4a", 0.0421, 0.42, 0.0421], ["Te", "4a", 0.3884, 0.4161, 0.1143], ["Te", "4a", 0.3988, 0.0695, 0.1777], ["Te", "4a", 0.4135, 0.2321, 0.6507]], "relaxed_in": "r²SCAN+rVV10", "starting_structure": "a guess, made by putting other elements into another crystal's structure, and relaxing or resizing it with learned potentials", "slab": {"atoms": 36, "thickness_A": 16.3, "surface_cell": {"a": 7.7, "b": 8.94, "gamma": 107.0}}}, "ground_state": {"method": "r²SCAN+rVV10", "program": "dft", "energy_above_hull_meV_per_atom": 21, "magnetic_order": "none"}, "notes_on_the_results": {"notes": ["Relaxing forms new Ag–Te bonds of 2.74 Å in place of severed ones.", "It moves Ag atoms by up to 2.3 Å, so the values are of a face that has rearranged, and may no longer end as it was cut.", "The values leave out spin–orbit coupling, which takes the crystal's gap from 0.71 to 0.56 eV, and can move both band edges.", "The remaining notes are on the crystal's structure and ground state.", "Another structure of this formula, one built by analogy with a form of Ag₂SiS₃, in space group P2_1/c, lies 6 meV per atom below the crystal."]}, "run_times": {"this_property": ["The learned potential PET-OMat, first guess at the structure, which DFT may not use (12 atoms): 12 s on 4 vCPUs (Intel Xeon).", "The learned potential PET-OMat, screening and relaxations of candidate slabs, 5 runs (at most 128 atoms): from 61 s (1 face) to 8.2 min (14 faces) on 16 vCPUs, summing to 15 min.", "r²SCAN+rVV10 single point, 31 runs: from 14 s (24 atoms, 6 k-points, cell with vacuum) to 5.6 min (60 atoms, 48 k-points, cell with vacuum) on 16 vCPUs (AMD EPYC), summing to 51 min.", "r²SCAN+rVV10 single point, 3 runs (12 atoms): from 28 s to 40 s (both of those: 80 k-points) on 4 vCPUs (AMD EPYC), summing to 1.8 min.", "r²SCAN+rVV10 relaxation in a fixed cell, 8 runs (cell with vacuum): from 54 s (24 atoms, 9 k-points, 9 steps) to 4.3 min (60 atoms, 20 k-points, 6 steps) on 16 vCPUs (AMD EPYC), summing to 15 min.", "r²SCAN+rVV10 single point with band energies, 3 runs (cell with vacuum): from 77 s (36 atoms, 16 k-points, bands at 20 k-points) to 4.7 min (60 atoms, 48 k-points, bands at 17 k-points) on 16 vCPUs (AMD EPYC), summing to 7.3 min.", "r²SCAN+rVV10 single point with band energies, 2 runs (12 atoms, bands at 1 k-point): 19 s (45 k-points) and 24 s (4×4×4 k-mesh) on 4 vCPUs (AMD EPYC).", "HSE06 single point with band energies (12 atoms, 45 k-points, bands at 4 k-points): 71 s on 16 vCPUs (AMD EPYC).", "HSE06 single point, 2 runs: 3.1 min (12 atoms, 45 k-points) and 12 min (24 atoms, 6 k-points, cell with vacuum) on 16 vCPUs (AMD EPYC).", "Together these used 28 vCPU-hours.", "These runs were for 10 cuts of its faces together."]}}